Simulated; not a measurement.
{"formula": "CoAl2F9", "space_group": "C2/m", "property": "electric field gradients and quadrupole couplings", "method": {"name": "r²SCAN+U (U = 2.3 eV on Co)", "program": "dft", "known_error": "In our tests on 74 crystals, none a known magnet or with a U, 83 quadrupole couplings lay typically 10% from the measured ones, but small ones can be far off, and in four salts with nearly degenerate d orbitals Fe's Mössbauer splittings were mostly 1.6 to 3 times too large."}, "notes": ["The gradients are for atoms at rest. Vzz is the tensor's principal value of largest size. A coupling is the size of eQVzz/h, for the isotope's tabulated quadrupole moment Q (Stone, IAEA, INDC(NDS)-0833, 2021). A site's number counts its element's sites in the structure's order.", "The gradients are those of the magnetic state, whose order, uneven filling of the orbitals or slight distortion can give a site a gradient or an asymmetry that the structure's symmetry forbids. Where it makes a site's atoms differ, the largest is given. An NQR line leaves out the hyperfine field of that order, which would split it.", "The remaining notes are on the crystal's structure and ground state.", "In our tests on five chlorides and bromides, the gap in r²SCAN with a U was up to 1.5 eV too narrow. We have tested no fluoride, whose gap may be several eV too narrow.", "r²SCAN+U can choose the wrong magnetic order, or give one to a crystal that really has none.", "With a U, an order of the d orbitals can distort a crystal far more than it really does."], "caution": "The crystal's structure or ground state is in some doubt; see the notes after the results.", "structure": {"cell": {"a": 8.994, "b": 5.151, "c": 6.393, "beta": 90.1}, "sites": [["Co", "2a", 0, 0, 0], ["Al", "4i", 0.3335, 0, 0.3411], ["F", "2d", 0, 0.5, 0.5], ["F", "4f", 0.25, 0.25, 0.5], ["F", "4i", 0.1752, 0, 0.1724], ["F", "8j", 0.083, 0.254, 0.822]], "relaxed_in": "r²SCAN+U (U = 2.3 eV on Co)", "starting_structure": "a calculated one, made by putting other elements into a structure from the Materials Project or the Crystallography Open Database and relaxing it with the learned potential PET-OMat"}, "values": {"sites": {"Co": {"Vzz_1e21_V_per_m2": 23.9, "asymmetry": 0.07, "isotope": "59Co", "quadrupole_coupling_size_MHz": 243, "highest_NQR_line_MHz": 52.0}, "Al": {"Vzz_1e21_V_per_m2": -0.27, "asymmetry": 0.11, "Vzz_axis": "towards a neighbouring F", "isotope": "27Al", "quadrupole_coupling_size_MHz": 0.953, "highest_NQR_line_MHz": 0.285}, "F1": {"Vzz_1e21_V_per_m2": 13.0, "asymmetry": 0.0}, "F2": {"Vzz_1e21_V_per_m2": 12.9, "asymmetry": 0.0}, "F3": {"Vzz_1e21_V_per_m2": 13.4, "asymmetry": 0.2}, "F4": {"Vzz_1e21_V_per_m2": 13.5, "asymmetry": 0.11}}}, "ground_state": {"method": "r²SCAN+U", "program": "dft", "energy_above_hull_meV_per_atom": 34, "magnetic_order": "antiferromagnetic"}, "notes_on_the_results": {"notes": ["By Löwdin's projections, Al's p orbital along the axis of Vzz holds 0.35 electrons, and the two across it 0.35 each on average. These counts move charge from anions to cations, so they compare only between sites with like neighbours, and to about 0.03 electron. In our tests an imbalance of under 0.2 electron followed the gradient poorly.", "The remaining notes are on the crystal's structure and ground state.", "The crystal's structure is within 0.1 Å of space group P-3m1.", "The crystal's relaxation began in space group P-3m1 with 12 atoms in the primitive cell, and didn't keep that symmetry.", "The electrons with a U may settle in several states, and this is the lowest that a search found in this cell."]}, "run_times": {"this_property": ["r²SCAN+U single point with electric field gradients (24 atoms, 120 k-points, spin-polarised): 25 s on 16 vCPUs (AMD EPYC).", "r²SCAN+U single point (24 atoms, 120 k-points, spin-polarised): 29 s on 16 vCPUs (AMD EPYC).", "Together these used 14 vCPU-minutes."]}}